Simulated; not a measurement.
{"formula": "CuFeSe4", "space_group": "P2/m", "property": "orbital make-up of the electronic states", "method": {"name": "r²SCAN, with Löwdin's projections of the states", "program": "our DFT code", "known_error": "In our tests on 61 crystals, our DFT code and VASP agreed within 0.05 eV on a centre and 1 point on a share nine times in ten, but another choice of orbitals often changes a share by 10 to 60% of itself, and typically moves a centre by 0.1 eV, or by 0.3 for an early metal's d and 0.7 for a metal's p."}, "notes": ["Our DFT code projects the states on free atoms' orbitals, made orthogonal by Löwdin's method, and our own script averages over energy, so counts and shares are approximate.", "A shell's centre is the mean energy of the middle 80% of its filled states, over all its element's atoms, and its marks are the means around their 10% and 90% points. Its count includes its share of the bonds, so a formally empty shell has one too.", "Energies are from the Fermi level, and states are counted down to −12 eV, or −17 for Se 4p. A shell may have gaps between its marks, so its centre is a mean and needn't be a level. Weight in a distant band can pull a mark far out, and the centre too.", "Densities of states are of both spins, and are converged to about 5%, except beside narrow peaks and in dips. Those at the Fermi level are averaged over about 0.1 eV, so beside a steep edge they take in its tail.", "The rest of the states lies in shells that aren't named, such as most elements' outer s, or in no orbital, as between the atoms. Most metals' empty p shells aren't projected on, so their neighbours' counts and shares take in part of that weight.", "These states are calculated without spin–orbit coupling, which would split Se 4p.", "The remaining notes are on the crystal's structure and ground state.", "Without a U, r²SCAN can turn an insulating sulfide or selenide with moments into a metal, as r²SCAN did GaV₄S₈ in our tests, though most such metals had no gap in HSE06 either.", "r²SCAN can give a metal moments that are too large, or that the real one lacks, and can choose the wrong order."], "structure": {"cell": {"a": 5.084, "b": 3.766, "c": 6.121, "beta": 90.21}, "sites": [["Cu", "1a", 0, 0, 0], ["Fe", "1h", 0.5, 0.5, 0.5], ["Se", "2m", 0.1902, 0, 0.6166], ["Se", "2n", 0.3173, 0.5, 0.1215]], "relaxed_in": "r²SCAN", "starting_structure": "a calculated one from the Open Quantum Materials Database"}, "values": {"filled_shells": {"Cu 3d": {"electrons_per_atom": 9.6, "centre_eV": -2.65, "lower_mark_eV": -3.9, "upper_mark_eV": -1.3}, "Fe 3d": {"electrons_per_atom": 6.5, "centre_eV": -3.09, "lower_mark_eV": -5.0, "upper_mark_eV": -0.6}, "Se 4p": {"electrons_per_atom": 4.4, "centre_eV": -3.94, "lower_mark_eV": -6.6, "upper_mark_eV": -1.0}}, "states_at_the_fermi_level_per_eV_per_atom": 0.34, "mean_states_per_eV_per_atom_in_ranges_from_the_fermi_level": {"−1.5 to 0 eV": 0.63, "−0.3 to 0 eV": 0.46, "0 to 0.3 eV": 0.32, "0 to 1.5 eV": 0.41}, "shares_at_the_fermi_level_percent": {"Se 4p": 59, "Fe 3d": 22, "Cu 3d": 14, "the rest": 5}, "states_at_the_fermi_level_per_eV_per_atom_of_its_element": {"Cu 3d": 0.29, "Fe 3d": 0.44, "Se 4p": 0.3}}, "ground_state": {"method": "r²SCAN", "program": "our DFT code", "energy_above_hull_meV_per_atom": 53, "magnetic_order": "ferromagnetic"}, "notes_on_the_results": {"notes": ["Within 1.5 eV of the Fermi level the density of states, per eV and atom and averaged over about 0.1 eV, is highest (0.78) at +0.80 eV. It stays above half of that from +0.53 to +0.97 eV. Within 1.5 eV of the Fermi level it is lowest (0.19) at +1.15 eV."]}, "run_times": {"this_property": ["Our DFT code, r²SCAN single point with density of states (6 atoms, 420 k-points, 2,431-point k-mesh for the density of states, spin-polarised): 48 s on 16 vCPUs (AMD EPYC)."]}}